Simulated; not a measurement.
{"formula": "Zr3Al", "space_group": "Pm-3m", "property": "cell", "units": {"volume": "Å³ per atom", "a": "Å"}, "notes": ["A calculated cell leaves out zero-point and thermal expansion, unless its method names them.", "The starting structure is a calculated one from the Materials Project, with 4 atoms in the primitive cell.", "Each ground state has the lowest of a few collinear magnetic orders, which needn't be the real crystal's.", "A method without structure_from relaxed the crystal itself. Its time sums all of its runs on this crystal, with any search of magnetic orders. A method with structure_from starts from that ground state, whose runs its time leaves out, and so does one with relaxed_again_from, which then relaxes the crystal by its own method. Runs on elements and free atoms, which many crystals share, are mostly left out too. Machines differ, so like runs' times can differ severalfold. K-points are counted before symmetry."], "calculated": {"the local density approximation": [{"method": "LDA", "program": "our DFT code", "values": {"volume": 19.73, "a": 4.29}, "magnetic_order": "none", "vCPU_hours": 0.036, "longest_run": "Our DFT code, LDA relaxation (4 atoms, 2,916 k-points, 4 steps): 7 s on 4 vCPUs (AMD EPYC)"}], "GGAs": [{"method": "AM05", "program": "VASP 6.6.1", "values": {"volume": 20.29, "a": 4.33}, "magnetic_order": "none"}, {"method": "BLYP", "program": "our DFT code", "values": {"volume": 21.77, "a": 4.433}, "magnetic_order": "none", "vCPU_hours": 0.044, "longest_run": "Our DFT code, BLYP relaxation (4 atoms, 500 k-points, 5 steps): 8 s on 4 vCPUs (Intel Xeon)"}, {"method": "PBE", "program": "our DFT code", "values": {"volume": 21.01, "a": 4.38}, "magnetic_order": "none", "vCPU_hours": 0.046, "longest_run": "Our DFT code, PBE relaxation (4 atoms, 2,916 k-points, 4 steps): 10 s on 4 vCPUs (AMD EPYC)"}, {"method": "PBEsol", "program": "our DFT code", "values": {"volume": 20.28, "a": 4.329}, "magnetic_order": "none", "vCPU_hours": 0.043, "longest_run": "Our DFT code, PBEsol relaxation (4 atoms, 2,916 k-points, 4 steps): 12 s on 4 vCPUs (AMD EPYC)"}, {"method": "revPBE", "program": "our DFT code", "values": {"volume": 21.35, "a": 4.404}, "magnetic_order": "none", "vCPU_hours": 0.04, "longest_run": "Our DFT code, revPBE relaxation (4 atoms, 2,916 k-points, 4 steps): 10 s on 4 vCPUs (AMD EPYC)"}, {"method": "RPBE", "program": "our DFT code", "values": {"volume": 21.48, "a": 4.413}, "magnetic_order": "none", "vCPU_hours": 0.041, "longest_run": "Our DFT code, RPBE relaxation (4 atoms, 2,916 k-points, 4 steps): 8 s on 4 vCPUs (AMD EPYC)"}], "GGAs with dispersion forces": [{"method": "BEEF-vdW", "program": "VASP 6.6.1", "values": {"volume": 21.06, "a": 4.384}, "magnetic_order": "none"}, {"method": "optB86b-vdW", "program": "VASP 6.6.1", "values": {"volume": 20.61, "a": 4.352}, "magnetic_order": "none"}, {"method": "optB88-vdW", "program": "VASP 6.6.1", "values": {"volume": 20.86, "a": 4.37}, "magnetic_order": "none"}, {"method": "PBE+D3", "program": "our DFT code", "values": {"volume": 20.19, "a": 4.322}, "magnetic_order": "none", "vCPU_hours": 0.05, "longest_run": "Our DFT code, PBE+D3 relaxation (4 atoms, 2,916 k-points, 4 steps): 13 s on 4 vCPUs (AMD EPYC)"}, {"method": "rev-vdW-DF2", "program": "VASP 6.6.1", "values": {"volume": 20.65, "a": 4.355}, "magnetic_order": "none"}, {"method": "revPBE+D3", "program": "our DFT code", "values": {"volume": 19.84, "a": 4.298}, "magnetic_order": "none", "vCPU_hours": 0.039, "longest_run": "Our DFT code, revPBE+D3 relaxation (4 atoms, 500 k-points, 5 steps): 9 s on 4 vCPUs (AMD EPYC)"}, {"method": "rVV10", "program": "VASP 6.6.1", "values": {"volume": 21.26, "a": 4.398}, "magnetic_order": "none"}, {"method": "vdW-DF-cx", "program": "VASP 6.6.1", "values": {"volume": 20.41, "a": 4.338}, "magnetic_order": "none"}, {"method": "vdW-DF2", "program": "VASP 6.6.1", "values": {"volume": 22.06, "a": 4.452}, "magnetic_order": "none"}, {"method": "vdW-DF3-opt2", "program": "VASP 6.6.1", "values": {"volume": 20.57, "a": 4.349}, "magnetic_order": "none"}], "meta-GGAs": [{"method": "LAK", "program": "VASP 6.6.1", "values": {"volume": 22.08, "a": 4.453}, "magnetic_order": "antiferromagnetic"}, {"method": "MS2", "program": "VASP 6.6.1", "values": {"volume": 20.74, "a": 4.362}, "magnetic_order": "none"}, {"method": "OFR2", "program": "VASP 6.6.1", "values": {"volume": 20.73, "a": 4.361}, "magnetic_order": "none"}, {"method": "revTPSS", "program": "VASP 6.6.1", "values": {"volume": 20.55, "a": 4.348}, "magnetic_order": "none"}, {"method": "r²SCAN", "program": "our DFT code", "values": {"volume": 20.96, "a": 4.377}, "magnetic_order": "none", "vCPU_hours": 0.11, "longest_run": "Our DFT code, r²SCAN single point (8 atoms, 216 k-points, spin-polarised, light settings): 20 s on 4 vCPUs (Intel Xeon)"}, {"method": "r²SCAN", "program": "VASP 6.6.1", "values": {"volume": 20.96, "a": 4.377}, "magnetic_order": "none"}, {"method": "r²SCAN+D3", "program": "our DFT code", "values": {"volume": 20.59, "a": 4.351}, "magnetic_order": "none", "vCPU_hours": 0.08, "longest_run": "Our DFT code, r²SCAN+D3 relaxation (4 atoms, 2,916 k-points, 4 steps): 12 s on 4 vCPUs (AMD EPYC)"}, {"method": "r²SCAN+D4", "program": "our DFT code", "values": {"volume": 20.85, "a": 4.369}, "magnetic_order": "none", "vCPU_hours": 0.14, "longest_run": "Our DFT code, r²SCAN+D4 single point (8 atoms, 216 k-points, spin-polarised, light settings): 20 s on 4 vCPUs (Intel Xeon)"}, {"method": "r²SCAN+rVV10", "program": "our DFT code", "values": {"volume": 20.78, "a": 4.364}, "magnetic_order": "none", "vCPU_hours": 0.11, "longest_run": "Our DFT code, r²SCAN+rVV10 relaxation (4 atoms, 500 k-points, 5 steps): 9 s on 4 vCPUs (Intel Xeon)"}, {"method": "SCAN", "program": "VASP 6.6.1", "values": {"volume": 20.94, "a": 4.376}, "magnetic_order": "none"}], "hybrid functionals": [{"method": "B3LYP", "program": "our DFT code", "values": {"volume": 21.4, "a": 4.407}, "magnetic_order": "none", "vCPU_hours": 0.3, "longest_run": "Our DFT code, B3LYP relaxation (4 atoms, 256 k-points, 4 steps): 40 s on 16 vCPUs (AMD EPYC)"}, {"method": "HSE06", "program": "our DFT code", "values": {"volume": 20.85, "a": 4.369}, "magnetic_order": "none", "vCPU_hours": 0.26, "longest_run": "Our DFT code, HSE06 relaxation (4 atoms, 256 k-points, 4 steps): 32 s on 16 vCPUs (AMD EPYC)"}, {"method": "HSE06+D3", "program": "our DFT code", "values": {"volume": 19.69, "a": 4.287}, "magnetic_order": "none", "vCPU_hours": 0.4, "longest_run": "Our DFT code, HSE06+D3 relaxation (4 atoms, 256 k-points, 5 steps): 64 s on 16 vCPUs (AMD EPYC)"}, {"method": "HSEsol", "program": "our DFT code", "values": {"volume": 20.35, "a": 4.334}, "magnetic_order": "none", "vCPU_hours": 0.35, "longest_run": "Our DFT code, HSEsol relaxation (4 atoms, 256 k-points, 5 steps): 52 s on 16 vCPUs (AMD EPYC)"}, {"method": "PBE0", "program": "our DFT code", "values": {"volume": 20.81, "a": 4.366}, "magnetic_order": "none", "vCPU_hours": 0.26, "longest_run": "Our DFT code, PBE0 relaxation (4 atoms, 256 k-points, 4 steps): 34 s on 16 vCPUs (AMD EPYC)"}, {"method": "r²SCAN0", "program": "our DFT code", "values": {"volume": 20.84, "a": 4.368}, "magnetic_order": "none", "vCPU_hours": 0.3, "longest_run": "Our DFT code, r²SCAN0 relaxation (4 atoms, 256 k-points, 4 steps): 40 s on 16 vCPUs (AMD EPYC)"}, {"method": "r²SCANh", "program": "our DFT code", "values": {"volume": 20.9, "a": 4.372}, "magnetic_order": "none", "vCPU_hours": 0.28, "longest_run": "Our DFT code, r²SCANh relaxation (4 atoms, 256 k-points, 4 steps): 37 s on 16 vCPUs (AMD EPYC)"}]}}